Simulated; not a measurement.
{"formula": "Sr3WO6", "space_group": "P2_1/c", "property": "Seebeck coefficient against doping and temperature", "of": {"carriers": "electrons"}, "method": {"name": "Boltzmann equation at a constant relaxation time, on r²SCAN's bands with spin–orbit coupling", "program": "The DFT code and BoltzTraP2 26.3.1", "known_error": "In our only tests with gaps over 1 eV in r²SCAN, on three oxides and TiCoSb, whose gaps reach 2.2 eV, it fell short of all 14 measured coefficients, typically by a third. Our checks add no k-points between the lines that a note describes, so a value can occasionally be off by several times what they show, above all where many bands cross near an edge, as in a supercell."}, "notes": ["Each mass is that of one parabolic band with as many electrons and the same conductivity or Seebeck coefficient.", "The values without an axis are for grains of all orientations side by side. In so low a symmetry the axes are the conductivity's principal ones, which are found anew at each doping and temperature.", "While one sign of carrier conducts, the coefficient depends on how the relaxation time changes with energy, and not on its length. The second set of values has scattering in proportion to the density of states, which in doped crystals missed measurements by more, nearly always falling short, and sometimes had the wrong sign.", "Doping only moves the Fermi level in the static crystal's bands, which is crude at 10²¹ per cm³. Phonon drag and polarons are left out, and whether the crystal can be so doped or so heated isn't calculated.", "The remaining notes are on the crystal's structure and ground state.", "In a wide-gap oxide of Ti, V, Nb, Ta, Mo or W, the gap in r²SCAN is typically 0 to 15% below the measured edge of absorption, by our tests."], "caution": "Some of these results are doubtful; see the notes after them.", "values": {"net_doping_per_cm3": [1e+18, 1e+19, 1e+20, 1e+21], "seebeck_coefficient_microvolt_per_K": {"300 K": [-533, -338, -171, -78], "600 K": [-671, -474, -285, -132], "900 K": [-740, -542, -346, -166]}, "seebeck_coefficient_with_scattering_by_density_of_states_microvolt_per_K": {"300 K": [-453, -258, -85, -5], "600 K": [-562, -365, -176, -38], "900 K": [-637, -439, -244, -76]}, "seebeck_coefficient_by_axis_microvolt_per_K": {"best conducting": {"300 K": [-528, -332, -163, -71], "600 K": [-661, -464, -275, -127], "900 K": [-734, -535, -340, -163]}, "second": {"300 K": [-528, -334, -165, -87], "600 K": [-665, -468, -281, -141], "900 K": [-743, -545, -351, -172]}, "third": {"300 K": [-549, -355, -192, -75], "600 K": [-694, -496, -304, -128], "900 K": [-745, -546, -349, -162]}}, "conductivity_over_relaxation_time_1e18_per_ohm_m_s": {"300 K": [0.023, 0.23, 2.2, 16], "600 K": [0.018, 0.18, 1.7, 13], "900 K": [0.013, 0.13, 1.3, 11]}, "conductivity_over_relaxation_time_by_axis_1e18_per_ohm_m_s": {"best conducting": {"300 K": [0.03, 0.3, 2.7, 18], "600 K": [0.021, 0.21, 2.0, 15], "900 K": [0.015, 0.15, 1.5, 12]}, "second": {"300 K": [0.024, 0.24, 2.2, 16], "600 K": [0.018, 0.18, 1.7, 14], "900 K": [0.013, 0.13, 1.3, 11]}, "third": {"300 K": [0.016, 0.16, 1.5, 14], "600 K": [0.014, 0.14, 1.4, 12], "900 K": [0.011, 0.11, 1.1, 9.2]}}, "fermi_level_above_the_conduction_band_bottom_eV": {"300 K": [-0.09, -0.03, 0.05, 0.18], "600 K": [-0.26, -0.14, -0.01, 0.15], "900 K": [-0.46, -0.29, -0.1, 0.1]}, "conductivity_mass_in_electron_masses": {"300 K": [1.2, 1.2, 1.3, 1.8], "600 K": [1.6, 1.6, 1.7, 2.1], "900 K": [2.1, 2.1, 2.2, 2.6]}, "seebeck_mass_in_electron_masses": {"300 K": [1.4, 1.4, 1.6, 2.7], "600 K": [2.0, 2.0, 2.1, 2.6], "900 K": [2.2, 2.3, 2.3, 2.4]}, "highest_power_factor_over_relaxation_time_1e10_W_per_m_K2_s": {"300 K": 9.5, "600 K": 24, "900 K": 30}, "doping_at_that_power_factor_per_cm3": {"300 K": 1e+21, "600 K": 8e+20, "900 K": 9e+20}, "seebeck_coefficient_at_that_power_factor_microvolt_per_K": {"300 K": -78, "600 K": -143, "900 K": -174}, "with_a_coefficient_of_at_least_100_microvolt_per_K": {"highest_power_factor_over_relaxation_time_1e10_W_per_m_K2_s": {"300 K": 8.8}, "doping_at_that_power_factor_per_cm3": {"300 K": 5e+20}, "seebeck_coefficient_at_that_power_factor_microvolt_per_K": {"300 K": -100}}, "gap_of_these_bands_eV": 3.46}, "structure": {"cell": {"a": 5.821, "b": 6.07, "c": 10.18, "beta": 124.89}, "sites": [["Sr", "2a", 0, 0, 0], ["Sr", "4e", 0.2314, 0.0519, 0.7454], ["W", "2d", 0.5, 0, 0.5], ["O", "4e", 0.1858, 0.1731, 0.4552], ["O", "4e", 0.2697, 0.7371, 0.4355], ["O", "4e", 0.385, 0.0467, 0.2828]], "relaxed_in": "r²SCAN", "starting_structure": "a calculated one from the Materials Project"}, "ground_state": {"method": "r²SCAN", "program": "dft", "energy_above_hull_meV_per_atom": 6, "magnetic_order": "none"}, "notes_on_the_results": {"notes": ["The bands have a gap of 3.46 eV, against a gap of 3.51 eV without spin–orbit coupling.", "Within 0.3 eV of their bottom, the conduction bands have minima at Γ (one valley), at the zone-boundary point k = (0.5, 0.5, −0.5) (one valley, 0.07 eV higher), at the zone-boundary point k = (0.5, 0.5, −0.5) (one valley, 0.15 eV higher) and at Γ (one valley, 0.22 eV higher). Here k is in the reciprocal axes of the conventional cell. Valleys with a barrier of under 15 meV between them count as one. Where two bands cross, the interpolation can make the crossing look like a valley.", "The sums count the calculated bands' states within 1.2 eV of the band edges, with BoltzTraP2's limit on the Fermi function's argument (fd._FD_XMAX) set to 60. For the second set, our script finds the mean squared velocity at each energy in bins of 0.005 meV, on up to eight randomly shifted k-meshes.", "BoltzTraP2 interpolated the bands from 1,115 k-points that symmetry leaves distinct, and misses further points near the edges by about 1 meV. The crystal's lattice planes lie up to 8.4 Å apart, so each k-point near a band edge was put on a line of 16 across the zone, at right angles to those planes. As a check, the sums were repeated with lines of half as many, and with a Fourier series that is smoother from one line to the next, each time with other random shifts. That changes the given tables of Seebeck coefficients and conductivities by 1% or less, with a coefficient's size taken as at least 86 μV/K and at most 500.", "The highest power factor is sought among the dopings of 10¹⁷ to 10²¹ per cm³ that give the coefficient the carriers' own sign, and leave the Fermi level within 0.5 eV of the gap. At 300 K it is still rising at one of those limits. At 300 K its coefficient is under 100 μV/K in size, so the carriers' own conduction of heat would leave a poor thermoelectric.", "The remaining notes are on the crystal's structure and ground state.", "The crystal lies 6 meV per atom above another structure of this formula, one from the Materials Project in space group P1."]}, "run_times": {"this_property": ["r²SCAN+SOC single point with band energies, 2 runs (20 atoms, 36 k-points): 29 s (bands at 45 k-points) and 66 s (bands at 160 k-points) on 16 vCPUs (AMD EPYC).", "r²SCAN+SOC single point with band energies, 4 runs (20 atoms, 36 k-points, bands at 239 k-points): 3.9 to 13 min each on 16 vCPUs (Intel Xeon), summing to 25 min.", "BoltzTraP2, band interpolation and Boltzmann transport, 3 runs (20 atoms, 23 bands): from 22 s to 26 s (both of those: 1,115 irreducible k-points) on 4 vCPUs (AMD EPYC), summing to 71 s.", "BoltzTraP2, band interpolation and search for valleys (20 atoms, 23 bands, 165 irreducible k-points): 2 s on 4 vCPUs (AMD EPYC).", "Together these used 7.1 vCPU-hours."]}}